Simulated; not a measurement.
{"material": "amorphous Al₆₈Zr₂₀Y₁₂ oxide", "family": "amorphous high-κ oxides", "design": {"base": "Al", "second": "Y", "second_percent": 12, "third": "Zr", "third_percent": 20, "fourth": null, "fourth_percent": 0, "nitrogen": 0}, "nominal_atomic_percent": {"Al": 26.15, "O": 61.54, "Y": 4.62, "Zr": 7.69}, "method": "One cell of this glass, which learned potentials quenched from the melt and DFT then relaxed. One cell's values scatter about the glass's. Springs kept the hot anions from pairing. So fast a quench leaves more disorder than a real glass has, and the composition may really crystallise or unmix. VASP then calculated the cells in r²SCAN+rVV10 at one k-point, without spin. A cell counts as relaxed if no force is over 0.15 eV/Å. A learned potential proposes how the ions follow a strain or a field, and directions in which it slides are pinned. That can leave one cell's modulus a fifth too high. The moduli are Voigt's averages, an upper bound. Neighbours are counted within 1.32 times the cation's usual distance to its three nearest anions, and their means are over the cations. The mean bond length averages each kind of bond's median. The formation energy is from the elements' crystals and molecules, whose runs had their own cutoff and k-meshes, with no correction. The electrons' responses are plain r²SCAN's. The spectrum is of independent electrons on a finer mesh, with the empty bands raised by HSE06's shift. Tauc's line is fitted where α is 30,000 to 200,000 per cm, and no gap is given where it ends well below the cells' lowest transitions. The index is at 633 nm, from ε∞ in a finite field, with that spectrum's dispersion.", "check_against_measurements": {"summary": "Against measurements on dense films and bulk glasses of oxides and oxynitrides, this method's mean error, and its root-mean-square error in a change, were: density 1% low and 5% (45 cases); Young's modulus 18% low and 21% (29 cases); index 1% high and 3% (34 cases); dielectric constant κ 3% low and 37% (76 cases); Tauc gap 13% low and 23% (31 cases, and 1 with no value). Over amorphous materials of all sorts, they were 1% high and 2% for 50 bond lengths, and 1% high and 13% for 53 coordination numbers. No formation energy or thermal conductivity was compared.", "properties": {"density": {"bar": "met", "least_change_taken_as_resolved": "12%"}, "Young's modulus": {"bar": "missed, with an error in a change of 21% (23% among films), against a bar of 11% and 64% for predicting no change", "least_change_taken_as_resolved": "26%"}, "refractive index": {"bar": "missed, with an error in a change of 4.1% among films, against a bar of 3.5% and 19% for predicting no change", "least_change_taken_as_resolved": "7%"}, "dielectric constant κ": {"bar": "missed, with an error in a change of 37% (45% among films), against a bar of 15% and 90% for predicting no change", "least_change_taken_as_resolved": "57%"}, "Tauc gap": {"bar": "missed, with an error in a change of 23%, against a bar of 9% and 39% for predicting no change", "least_change_taken_as_resolved": "26%"}, "mean bond length": {"bar": "missed, with an error in a change of 2.7% among films, against a bar of 2% and 22% for predicting no change", "least_change_taken_as_resolved": "4%"}, "mean coordination number": {"bar": "missed, with an error in a change of 13% (15% among films), against a bar of 10% and 69% for predicting no change", "least_change_taken_as_resolved": "17%"}}}, "atoms_in_the_cell": {"Al": 26, "O": 61, "Y": 4, "Zr": 8}, "density_g_per_cm3": 3.919, "youngs_modulus_gpa": 136.885, "mean_coordination": 5.026, "mean_bond_length_angstrom": 1.945, "formation_energy_ev_per_atom": -3.388, "static_dielectric_constant": 12.815, "refractive_index": 1.826, "tauc_gap_ev": 5.563, "bulk_modulus_gpa": 116.86, "shear_modulus_gpa": 52.455, "electronic_dielectric_constant": 3.262, "hse06_gap_between_levels_at_gamma_ev": 5.508, "failures": [], "structure_from_the_learned_potential": {"cubic_cell_side_angstrom": 10.552, "positions_angstrom": {"Al": [[10.1, 5.04, 3.499], [3.857, 8.035, 2.26], [5.848, 1.07, 6.159], [8.663, 0.204, 2.896], [3.806, 5.97, 9.668], [6.992, 7.261, 2.187], [6.533, 0.941, 1.141], [5.46, 8.782, 7.199], [3.665, 0.331, 2.075], [3.918, 8.701, 9.996], [1.085, 9.735, 2.008], [8.292, 7.766, 7.062], [1.933, 4.103, 5.016], [1.477, 9.867, 9.175], [6.55, 7.239, 9.562], [1.735, 6.815, 3.817], [8.726, 5.727, 0.913], [4.902, 3.806, 7.829], [8.934, 2.781, 1.738], [7.536, 3.048, 7.363], [3.352, 9.55, 5.226], [6.952, 0.408, 8.919], [4.206, 4.938, 3.297], [4.056, 1.457, 9.808], [2.901, 1.78, 6.949], [5.766, 9.74, 3.603]], "O": [[5.055, 3.087, 9.453], [5.704, 0.598, 10.164], [1.701, 8.521, 5.289], [3.652, 5.078, 7.948], [6.433, 4.378, 7.177], [3.52, 1.749, 0.904], [5.459, 4.969, 4.5], [2.099, 5.831, 5.366], [5.455, 0.577, 2.477], [7.258, 2.587, 1.105], [1.694, 8.103, 2.419], [3.702, 9.512, 3.496], [0.728, 9.455, 0.216], [9.35, 8.768, 6.054], [10.156, 0.941, 5.536], [9.2, 3.475, 7.131], [7.548, 2.052, 8.745], [10.021, 6.485, 10.376], [4.613, 4.358, 1.685], [3.476, 6.577, 3.275], [5.383, 8.42, 8.953], [1.918, 0.662, 2.472], [0.033, 3.739, 9.262], [3.209, 10.24, 9.263], [6.14, 10.443, 7.465], [8.517, 10.264, 9.163], [3.903, 8.399, 6.506], [10.09, 9.72, 2.917], [8.749, 6.1, 6.751], [5.611, 8.191, 2.732], [3.731, 9.451, 1.054], [3.007, 3.649, 3.712], [5.572, 5.775, 9.649], [4.635, 2.248, 6.786], [2.498, 0.328, 6.083], [8.804, 1.899, 3.268], [8.165, 7.495, 8.797], [10.446, 6.663, 4.212], [7.585, 9.767, 3.85], [3.783, 7.121, 0.603], [8.039, 0.045, 1.272], [2.938, 7.412, 8.985], [0.882, 5.78, 7.878], [8.528, 4.526, 4.473], [7.033, 5.596, 1.621], [1.027, 8.645, 7.921], [10.316, 2.098, 0.898], [7.499, 7.04, 4.022], [9.403, 4.457, 1.951], [5.165, 10.358, 5.188], [1.162, 5.41, 2.533], [0.6, 0.54, 8.227], [2.484, 4.858, 10.308], [8.091, 4.835, 9.968], [6.628, 7.676, 6.525], [2.793, 2.177, 8.688], [8.897, 7.363, 1.988], [0.367, 3.637, 4.309], [7.294, 2.032, 5.91], [6.981, 7.956, 0.509], [1.971, 3.204, 6.513]], "Y": [[1.899, 2.901, 1.865], [9.693, 1.708, 9.356], [8.992, 8.751, 0.068], [1.462, 6.601, 0.749]], "Zr": [[9.279, 2.656, 5.179], [7.04, 5.595, 5.37], [1.82, 4.046, 8.524], [9.457, 5.392, 8.533], [6.076, 4.2, 0.435], [0.513, 9.998, 6.39], [9.145, 8.144, 4.013], [2.207, 7.175, 7.023]]}}, "structure_relaxed_by_dft": {"cubic_cell_side_angstrom": 10.539, "positions_angstrom": {"Al": [[10.102, 5.049, 3.495], [3.833, 8.027, 2.252], [5.818, 1.079, 6.141], [8.671, 0.22, 2.858], [3.77, 5.939, 9.674], [6.981, 7.252, 2.199], [6.548, 0.961, 1.128], [5.443, 8.785, 7.195], [3.674, 0.335, 2.059], [3.911, 8.675, 9.982], [1.086, 9.759, 1.983], [8.292, 7.79, 7.06], [1.919, 4.084, 5.023], [1.495, 9.862, 9.129], [6.537, 7.211, 9.547], [1.728, 6.873, 3.869], [8.704, 5.732, 0.905], [4.876, 3.812, 7.806], [8.919, 2.819, 1.784], [7.535, 3.033, 7.403], [3.354, 9.507, 5.209], [6.962, 0.39, 8.894], [4.198, 4.953, 3.311], [4.076, 1.447, 9.782], [2.88, 1.757, 6.936], [5.751, 9.722, 3.583]], "O": [[5.067, 3.068, 9.415], [5.723, 0.597, 10.148], [1.719, 8.462, 5.231], [3.607, 5.061, 7.95], [6.43, 4.368, 7.192], [3.542, 1.745, 0.89], [5.444, 5.004, 4.521], [2.076, 5.806, 5.385], [5.468, 0.574, 2.454], [7.262, 2.608, 1.11], [1.684, 8.114, 2.387], [3.706, 9.505, 3.479], [0.693, 9.573, 0.186], [9.337, 8.783, 6.035], [10.155, 0.958, 5.507], [9.146, 3.571, 7.066], [7.637, 2.015, 8.772], [10.011, 6.468, 10.365], [4.593, 4.376, 1.689], [3.458, 6.593, 3.303], [5.378, 8.401, 8.945], [1.941, 0.676, 2.476], [10.511, 3.634, 9.217], [3.228, 10.213, 9.222], [6.075, 10.46, 7.472], [8.501, 10.153, 9.074], [3.895, 8.365, 6.502], [10.094, 9.73, 2.908], [8.761, 6.136, 6.71], [5.593, 8.175, 2.714], [3.713, 9.439, 1.038], [3.028, 3.646, 3.745], [5.536, 5.764, 9.634], [4.601, 2.266, 6.742], [2.501, 0.299, 6.065], [8.737, 1.906, 3.284], [8.153, 7.438, 8.782], [10.433, 6.667, 4.21], [7.573, 9.75, 3.766], [3.766, 7.092, 0.616], [8.098, 0.109, 1.199], [2.919, 7.393, 8.988], [0.862, 5.75, 7.907], [8.519, 4.539, 4.44], [7.016, 5.586, 1.635], [1.032, 8.634, 7.89], [10.352, 2.138, 1.014], [7.495, 7.05, 4.02], [9.394, 4.487, 1.949], [5.169, 10.322, 5.18], [1.184, 5.39, 2.562], [0.608, 0.55, 8.189], [2.458, 4.804, 10.308], [8.052, 4.844, 9.961], [6.627, 7.692, 6.524], [2.797, 2.149, 8.675], [8.893, 7.357, 1.984], [0.361, 3.63, 4.3], [7.284, 2.017, 5.946], [6.989, 7.923, 0.506], [1.934, 3.174, 6.514]], "Y": [[1.934, 2.929, 1.877], [9.714, 1.566, 9.518], [8.998, 8.698, 0.045], [1.45, 6.549, 0.783]], "Zr": [[9.25, 2.677, 5.183], [7.051, 5.597, 5.377], [1.771, 3.986, 8.53], [9.423, 5.362, 8.493], [6.069, 4.205, 0.429], [0.509, 9.995, 6.356], [9.138, 8.153, 3.994], [2.208, 7.13, 7.031]]}}, "run_times": ["melt and quench on the learned potential PET-MAD-S 1.6 (with VASP's single points, to correct its pressure), 6 runs (96 to 99 atoms): 5,941 to 7,330 s each on 4 vCPUs (AMD EPYC).", "r²SCAN+rVV10 relaxation in VASP, 6 runs (96 to 99 atoms): 213 to 531 s each on 16 vCPUs (AMD EPYC).", "r²SCAN response to a field in VASP, 4 runs (96 to 99 atoms): 1,618 to 2,201 s each on 16 vCPUs (AMD EPYC, Intel Xeon).", "r²SCAN+rVV10 force constants in VASP, 4 runs (96 to 99 atoms): 343 to 778 s each on 16 vCPUs (AMD EPYC, Intel Xeon).", "r²SCAN+rVV10 elastic constants in VASP, 6 runs (96 to 99 atoms): 865 to 1,235 s each on 16 vCPUs (AMD EPYC).", "HSE06 levels in VASP, 4 runs (96 to 99 atoms): 159 to 292 s each on 16 vCPUs (AMD EPYC, Intel Xeon).", "r²SCAN optical spectrum in VASP, 4 runs (96 to 99 atoms): 458 to 1,223 s each on 16 vCPUs (AMD EPYC, Intel Xeon)."]}